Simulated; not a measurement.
{"formula": "Tl2WI2Cl4", "space_group": "C2/m", "property": "magnetic ground state among collinear orders", "method": {"name": "r²SCAN+U+rVV10 (U = 3 eV on W)", "program": "dft", "known_error": "On oxides and halides with a U in our tests, it told rightly whether a magnet has a net moment or is an antiferromagnet in 158 of 184, missed measured ordered moments by 0.3 μB on average, and gave an order to 10 of 11 that really have none. Its competing phases and elements may have used any of our builds. Put on one zero, their energies agreed within 0.13 meV per atom in nine of ten, but about one magnetic run in fifty ended in another state."}, "notes": ["The moments are spins alone, and a site's is that within a sphere whose radius is about 0.4 of its atom's shortest bond. That holds only a third to three quarters of a 4d or 5d ion's spin.", "The values with spin–orbit coupling rest on a further run, with no atom moved and the spins started along c. All the others leave it out.", "The magnetic orders were compared without spin–orbit coupling, which is strong on W, and can change which is lowest."], "caution": "Some of these results are doubtful; see the notes after them.", "structure": {"cell": {"a": 13.191, "b": 7.012, "c": 7.106, "beta": 123.25}, "sites": [["Tl", "4i", 0.2478, 0, 0.7961], ["W", "2a", 0, 0, 0], ["I", "4i", 0.2515, 0, 0.3045], ["Cl", "8j", 0.0209, 0.2392, 0.7862]], "relaxed_in": "r²SCAN+U+rVV10 (U = 3 eV on W)", "starting_structure": "a calculated one from the Alexandria database"}, "values": {"magnetic_order": "antiferromagnetic", "kind_of_order_is_decided_in_this_method": true, "net_moment_μB_per_formula_unit": 0.0, "site_moments_μB": {"W": [1.24, -1.24]}, "with_spin_orbit": {"sizes_of_spin_moments_μB": {"W": 1.22}}, "without_it_on_the_same_k_points": {"sizes_of_spin_moments_μB": {"W": 1.24}}, "list_of_orders": [{"order": "the ground state's order (spins opposed in none of the W–W pairs at 7.01 Å, none at 7.10 Å and all at 7.41 Å)", "energy_meV_per_magnetic_atom": -5.2}, {"order": "spins opposed in none of the W–W pairs at 7.01 Å, all at 7.10 Å and none at 7.41 Å", "energy_meV_per_magnetic_atom": -3.4}, {"order": "spins opposed in all of the W–W pairs at 7.01 Å, all at 7.10 Å and half at 7.41 Å", "energy_meV_per_magnetic_atom": -3.3}, {"order": "spins opposed in all of the W–W pairs at 7.01 Å, none at 7.10 Å and half at 7.41 Å", "energy_meV_per_magnetic_atom": -3.0}, {"order": "parallel spins", "energy_meV_per_magnetic_atom": 0}]}, "ground_state": {"method": "r²SCAN+U+rVV10", "program": "dft", "energy_above_hull_meV_per_atom": 10}, "notes_on_the_results": {"notes": ["By their coarse meshes of k-points, the list's energies can be several meV off.", "Spins are parallel out to 7.11 Å, and opposed in all of the W–W pairs at 7.41 Å and in all at 7.47 Å. The spins form alternating (100) layers, 5.5 Å apart. With its spins parallel, the net moment is 2.00 μB per formula unit, which counts the spin outside the spheres too.", "This is the lowest state found from seven collinear starts. The list's distances and energies, per W, are from rougher runs with fewer k-points, on the structure relaxed from parallel spins. With the two compared states relaxed and with the full k-points, this state lies 5.1 meV per W below parallel spins. The list leaves out further states, from −2.7 up.", "The electrons with a U may settle in several states, and this is the lowest that a search found in this cell.", "The gap in r²SCAN+U+rVV10 may be too narrow, but a U on Mo or W can also open a gap in a crystal that is really a metal."]}}